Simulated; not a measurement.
{"formula": "Ba3CeRe2N8", "space_group": "P-3m1", "property": "relaxed structure and formation energy", "method": {"name": "r²SCAN", "program": "dft", "known_error": "On compounds other than oxides and halides in our tests, it missed measured formation enthalpies by 0.06 eV per atom and volumes by 1.6% on average. Its competing phases and elements may have used any of our builds. Put on one zero, their energies agreed within 0.13 meV per atom in nine of ten, but about one magnetic run in fifty ended in another state."}, "notes": ["A learned potential took the relaxation's first steps, and DFT finished it. No distortion of lower symmetry was looked for, except any that an order of spins or orbitals brings, so the crystal may be unstable against one.", "The values with spin–orbit coupling rest on a further run, with no atom moved. All the others leave it out.", "The hull is built from a list of measured and predicted phases of these elements, in the same method. Most of those were relaxed by a learned potential and then loosely by DFT, which in a few left the potential's cell as it was.", "In our tests the cohesive energies of 22 transition metals missed by 0.4 eV per atom on average, and a compound carries its elements' errors in proportion.", "A label such as Ba1 counts that element's sites, in the structure's order.", "The formation energy is relative to bcc Ba, fcc Ce, hcp Re and N₂ molecules.", "Our list of phases has no other structure of this formula, so none was compared.", "The gap in r²SCAN is typically 20 to 30% too narrow, by our tests.", "With spin–orbit coupling a gap in r²SCAN is usually too narrow, so it needn't be nearer the real one than the gap without."], "values": {"formation_energy_eV_per_atom": -1.05, "energy_above_hull_meV_per_atom": 0, "cohesive_energy_eV_per_atom": 5.58, "band_gap_eV": 1.47, "gap_is_direct": false, "least_direct_gap_eV": 1.49, "density_g_per_cm3": 6.82, "volume_Å3_per_atom": 18.02, "magnetic_order": "none", "formation_energy_with_spin_orbit_eV_per_atom": -1.041, "band_gap_with_spin_orbit_eV": 1.36, "least_direct_gap_with_spin_orbit_eV": 1.39, "dimensions_of_bonding": 3, "is_polar": false, "nearest_neighbours_Å": {"Re–N": 1.75, "Ce–N": 2.34, "Ba–N": 2.58}, "neighbours": {"Ba1": "12 N (6 at 3.03 and 6 at 3.53 Å)", "Ba2": "10 N (1 at 2.58, 6 at 3.06 and 3 at 3.28 Å)", "Ce": "6 N at 2.34 Å [CeN₆ octahedron, angles 85 to 95°]", "Re": "4 N (1 at 1.75 and 3 at 1.83 Å) [ReN₄ tetrahedron]", "N1": "1 Re at 1.75 Å and 4 Ba (1 at 2.58 and 3 at 3.53 Å)", "N2": "1 Re at 1.83 Å, 1 Ce at 2.34 Å and 4 Ba (1 at 3.03, 2 at 3.06 and 1 at 3.28 Å)"}, "shortest_distances_of_other_pairs_Å": {"Ba–Re": 3.45, "Ba–Ce": 3.77}, "lowest_mixture_of_other_formulas": [{"formula": "Ba3ReN4", "space_group": "Pbca", "share_of_atoms": 0.381, "formation_energy_eV_per_atom": -0.973, "structure_is_by_analogy": true}, {"formula": "BaReN3", "space_group": "Pbcm", "share_of_atoms": 0.357, "formation_energy_eV_per_atom": -0.698, "structure_is_from": "our own calculations"}, {"formula": "Ce3ReN6", "space_group": "Cmc2_1", "share_of_atoms": 0.238, "formation_energy_eV_per_atom": -1.327, "structure_is_from": "Alexandria"}, {"formula": "N2", "space_group": "Pa-3", "share_of_atoms": 0.024, "formation_energy_eV_per_atom": -0.016, "structure_is_from": "the Materials Project"}], "energy_above_that_mixture_meV_per_atom": -113}, "structure": {"cell": {"a": 6.118, "c": 7.782}, "sites": [["Ba", "1a", 0, 0, 0], ["Ba", "2d", "1/3", "2/3", 0.3297], ["Ce", "1b", 0, 0, 0.5], ["Re", "2d", "1/3", "2/3", 0.7736], ["N", "2d", "1/3", "2/3", 0.9986], ["N", "6i", 0.172, 0.828, 0.6889]], "relaxed_in": "r²SCAN", "before_relaxation": {"source": "a calculated one from the Alexandria database", "space_group": "P-3m1", "cell": {"a": 6.175, "c": 7.86}, "sites": [["Ba", "1a", 0, 0, 0], ["Ba", "2d", "1/3", "2/3", 0.3291], ["Ce", "1b", 0, 0, 0.5], ["Re", "2d", "1/3", "2/3", 0.7718], ["N", "2d", "1/3", "2/3", 0.9975], ["N", "6i", 0.1715, 0.8285, 0.6873]]}}, "notes_on_the_results": {"notes": ["Through its 12 N, Ba1 shares faces with 6 Ba and 2 Ce, edges with 6 Ba and 6 Re, and corners with 6 Ba. Through its 10 N, Ba2 shares faces with 6 Ba, 3 Ce and 1 Re, edges with 3 Re, and corners with 9 Ba and 1 Re. Through its 6 N, Ce shares faces with 8 Ba, and corners with 6 Re. Through its 4 N, Re shares a face with 1 Ba, edges with 6 Ba, and corners with 1 Ba and 3 Ce.", "The relaxed crystal is itself among the listed phases, one from Alexandria.", "No moments survive from a start with parallel spins.", "The band gap is indirect, from M to A. The least direct gap lies at M."]}, "run_times": {"relaxation_and_ground_state": ["The learned potential PET-MAD, first guess at the structure, which DFT may not use (14 atoms): 16 s on 4 vCPUs (AMD EPYC).", "r²SCAN single point, 3 runs (14 atoms): from 5 s (36 k-points) to 8 s (144 k-points) on 4 vCPUs (AMD EPYC), summing to 20 s.", "r²SCAN relaxation (14 atoms, 36 k-points, 5 steps): 10 s on 4 vCPUs (AMD EPYC).", "r²SCAN single point with band energies, 2 runs (14 atoms, 36 k-points): 6 s (bands at 10 k-points) and 10 s (bands at 38 k-points) on 4 vCPUs (AMD EPYC).", "r²SCAN+SOC single point with band energies, 2 runs (14 atoms, 36 k-points): 4 s (bands at 5 k-points) and 7 s (with a search for the band edges over many further k-points) on 16 vCPUs (AMD EPYC).", "Together these used 7.1 vCPU-minutes."]}}